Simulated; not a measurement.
{"formula": "La5MnPb3", "space_group": "Pbcm", "property": "orbital make-up of the electronic states", "method": {"name": "r²SCAN, with Löwdin's projections of the states", "program": "our DFT code", "known_error": "In our tests on 61 crystals, our DFT code and VASP agreed within 0.05 eV on a centre and 1 point on a share nine times in ten, but another choice of orbitals often changes a share by 10 to 60% of itself, and typically moves a centre by 0.1 eV, or by 0.3 for an early metal's d and 0.7 for a metal's p."}, "notes": ["Our DFT code projects the states on free atoms' orbitals, made orthogonal by Löwdin's method, and our own script averages over energy, so counts and shares are approximate.", "A shell's centre is the mean energy of the middle 80% of its filled states, over all its element's atoms, and its marks are the means around their 10% and 90% points. Its count includes its share of the bonds, so a formally empty shell has one too.", "Energies are from the Fermi level, and states are counted down to −12 eV, or −17 for La 5d, Pb 6s and Pb 6p. A shell may have gaps between its marks, so its centre is a mean and needn't be a level. Weight in a distant band can pull a mark far out, and the centre too.", "Densities of states are of both spins, and are converged to about 5%, except beside narrow peaks and in dips. Those at the Fermi level are averaged over about 0.1 eV, so beside a steep edge they take in its tail.", "The rest of the states lies in shells that aren't named, such as most elements' outer s, or in no orbital, as between the atoms. Most metals' empty p shells aren't projected on, so their neighbours' counts and shares take in part of that weight.", "The d shell of La is wide enough to take in part of the neighbours' states, so its weight in the filled states and at the Fermi level can be too high.", "The f shell of La is empty in the free atom, so its count is mixed in from other states, and its weight in the filled states and at the Fermi level depends much on the projection.", "These states are calculated without spin–orbit coupling, which would split Pb 6p.", "The remaining notes are on the crystal's structure and ground state.", "r²SCAN can give a metal moments that are too large, or that the real one lacks, and can choose the wrong order."], "values": {"filled_shells": {"La 5d": {"electrons_per_atom": 2.2, "centre_eV": -1.41, "lower_mark_eV": -5.1, "upper_mark_eV": -0.3}, "La 4f": {"electrons_per_atom": 0.1, "centre_eV": -1.01, "lower_mark_eV": -3.1, "upper_mark_eV": -0.2}, "Mn 3d": {"electrons_per_atom": 5.4, "centre_eV": -3.74, "lower_mark_eV": -4.0, "upper_mark_eV": -2.1}, "Pb 6s": {"electrons_per_atom": 1.5, "centre_eV": -8.34, "lower_mark_eV": -8.7, "upper_mark_eV": -7.4}, "Pb 6p": {"electrons_per_atom": 2.9, "centre_eV": -1.55, "lower_mark_eV": -2.8, "upper_mark_eV": -0.6}}, "states_at_the_fermi_level_per_eV_per_atom": 0.56, "mean_states_per_eV_per_atom_in_ranges_from_the_fermi_level": {"−1.5 to 0 eV": 0.93, "−0.3 to 0 eV": 0.63, "0 to 0.3 eV": 0.66, "0 to 1.5 eV": 1.15}, "shares_at_the_fermi_level_percent": {"La 5d": 66, "Mn 3d": 10, "Pb 6p": 9, "La 4f": 7, "Pb 6s": 1, "the rest": 7}, "states_at_the_fermi_level_per_eV_per_atom_of_its_element": {"La 5d": 0.67, "La 4f": 0.074, "Mn 3d": 0.5, "Pb 6s": 0.009, "Pb 6p": 0.15}}, "structure": {"cell": {"a": 17.044, "b": 9.822, "c": 6.957}, "sites": [["La", "4c", 0.0836, 0.25, 0], ["La", "4c", 0.4117, 0.25, 0], ["La", "4d", 0.1265, 0.6354, 0.25], ["La", "4d", 0.2414, 0.018, 0.25], ["La", "4d", 0.4045, 0.5872, 0.25], ["Mn", "4c", 0.7146, 0.25, 0], ["Pb", "4d", 0.0509, 0.947, 0.25], ["Pb", "4d", 0.2495, 0.3758, 0.25], ["Pb", "4d", 0.4256, 0.9212, 0.25]], "relaxed_in": "r²SCAN", "starting_structure": "a calculated one from the Materials Project"}, "ground_state": {"method": "r²SCAN", "program": "our DFT code", "energy_above_hull_meV_per_atom": 89, "magnetic_order": "ferromagnetic"}, "notes_on_the_results": {"notes": ["Within 1.5 eV of the Fermi level the density of states, per eV and atom and averaged over about 0.1 eV, is highest (1.85) at the upper end of that range. Within 1.5 eV of the Fermi level it is lowest (0.56) at −0.05 eV.", "The remaining notes are on the crystal's structure and ground state.", "The crystal's relaxation began in space group P6_3/mcm with 18 atoms in the primitive cell, and didn't keep that symmetry."]}, "run_times": {"this_property": ["Our DFT code, r²SCAN single point with density of states (72 atoms, 60 k-points, 210-point k-mesh for the density of states, spin-polarised): 64 min on 32 vCPUs (Intel Xeon)."]}}